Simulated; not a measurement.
{"formula": "Fe3Ni13", "space_group": "P-6m2", "property": "magnetic ground state among collinear orders", "method": {"name": "r²SCAN", "program": "dft", "known_error": "On metals of V to Ni other than oxides and halides in our tests, it told rightly whether a magnet has a net moment or is an antiferromagnet in 82 of 96, made strong magnets' net moments 14% too large on average, and gave moments to 13 of 22 that have no magnetic order. Its competing phases and elements may have used one too. Put on one zero, their energies agreed within 0.13 meV per atom in nine of ten, but about one magnetic run in fifty ended in another state."}, "notes": ["The moments are spins alone, and a site's is that within a sphere whose radius is about 0.4 of its atom's shortest bond.", "A label such as Fe1 counts that element's sites, in the structure's order.", "Moments that are too large can reverse the polarisation's sign, as they do in iron.", "r²SCAN puts the magnetic metals Cr, Fe and Co too low in energy beside many of their compounds, so one that has been made can seem unstable, most of all where that element is among its competing phases.", "In our tests r²SCAN made most magnetic metals' net moments too large, a few by over half. A weak moment can be several times too large, and even a large one may not be real."], "caution": "Some of these results are doubtful; see the notes after them.", "structure": {"cell": {"a": 4.958, "c": 8.091}, "sites": [["Fe", "1a", 0, 0, 0], ["Fe", "2h", "1/3", "2/3", 0.2494], ["Ni", "1f", "2/3", "1/3", 0.5], ["Ni", "3j", 0.5026, 0.4974, 0], ["Ni", "3k", 0.1638, 0.8362, 0.5], ["Ni", "6n", 0.8336, 0.1664, 0.2501]], "relaxed_in": "r²SCAN", "starting_structure": "a calculated one from the Alexandria database"}, "values": {"magnetic_order": "ferromagnetic", "kind_of_order_is_decided_in_this_method": true, "net_moment_μB_per_formula_unit": 18.35, "magnetisation_T": 1.24, "site_moments_μB": {"Fe1": 3.12, "Fe2": 3.15, "Ni1": 0.75, "Ni2": 0.79, "Ni3": 0.8, "Ni4": 0.78}, "spin_polarisation_at_fermi_level_percent": -64, "list_of_orders": [{"order": "parallel spins", "energy_meV_per_magnetic_atom": 0}, {"order": "spins opposed in none of the Fe1–Fe2 pairs at 3.50 Å, all of the Fe2–Fe2 pairs at 4.06 Å and none of the Fe1–Fe2 pairs at 6.07 Å", "energy_meV_per_magnetic_atom": 37}, {"order": "spins opposed in 1/3 of the Fe1–Fe2 pairs at 3.50 Å, none of the Fe2–Fe2 pairs at 4.06 Å and 2/3 of the Fe1–Fe2 pairs at 6.07 Å", "energy_meV_per_magnetic_atom": 76}, {"order": "spins opposed in all of the Fe1–Fe2 pairs at 3.50 Å, none of the Fe2–Fe2 pairs at 4.06 Å and all of the Fe1–Fe2 pairs at 6.07 Å", "energy_meV_per_magnetic_atom": 78}]}, "ground_state": {"method": "r²SCAN", "program": "dft", "energy_above_hull_meV_per_atom": 20}, "notes_on_the_results": {"notes": ["By their coarse meshes of k-points, the list's energies can be several meV off.", "The polarisation is averaged over about 0.1 eV, and is negative since it favours the minority spin.", "This is the lowest state found from 13 collinear starts. The list's distances and energies, per Fe or Ni atom, are from rougher runs with fewer k-points, on the structure relaxed from parallel spins. With the two compared states relaxed and with the full k-points, the best other state lies 35 meV per Fe or Ni atom higher. The list leaves out further states, from +78 up."]}}